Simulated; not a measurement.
{"formula": "Ba4CaTe5", "space_group": "R-3m", "property": "lattice thermal conductivity", "of": {"temperature_K": 300}, "method": {"name": "the phonons' Boltzmann equation with three-phonon, four-phonon and isotope scattering, and wave-like tunnelling between branches, on forces from r²SCAN+rVV10", "program": "The DFT code, phono3py 4.13 and FourPhonon 1.3, with our own scripts for the force constants", "known_error": "In our test of r²SCAN near 300 K on 44 crystals that are bonded in three dimensions, it lay typically 13% above single crystals' measured values and 50% above polycrystals', and one in ten was off by a factor of 2."}, "notes": ["Ba and Ca are ordered here on sites with like surroundings, over which a real sample may mix them at random. The conductivity is the ordered model's. Scattering by disorder is left out, so the disordered alloy's may be several times lower, above all where it mixes unlike masses.", "The conductivity is a mean over directions, for the perfect lattice as it is at 0 K, whether or not that survives to this temperature.", "The force constants were fitted to the forces in 96 randomly displaced supercells, with Born charges found by perturbation theory with r²SCAN.", "The strongest bonds set the cubic forces' share, which says little of a loosely held atom.", "The carriers' medians are weighted by the heat that each mode carries, and that of the free path needn't be the product of the other two. These medians follow whichever modes still carry the heat, so more scattering can raise them.", "Branches are counted from the lowest at each wavevector.", "The phonons' mesh has 867 wavevectors, and a listed mode's share of the heat is that of all its equivalent wavevectors together. The modes nearest Γ also stand for the longer waves that the mesh misses, so their shares, and those of the lowest frequencies, depend on the mesh.", "Tunnelling between branches is in the conductivity, and is left out of the shares of the heat and of the medians.", "An element's sites are numbered in the order in which the structure lists them.", "Wavevectors q are in the reciprocal axes of the conventional cell.", "The values leave out spin–orbit coupling.", "The remaining notes are on the crystal's structure and ground state.", "The gap in r²SCAN+rVV10 is typically 20 to 30% too narrow, by our tests.", "With spin–orbit coupling a gap in r²SCAN+rVV10 is usually too narrow, so it needn't be nearer the real one than the gap without."], "values": {"conductivity_W_per_m_K": 3.8, "conductivity_by_axis_W_per_m_K": {"a": 3.8, "b": 3.8, "c": 3.9}, "isotopically_pure_conductivity_W_per_m_K": 3.9, "conductivity_in_100_nm_grains_W_per_m_K": 2.8, "conductivity_by_axis_within_one_100_nm_grain_W_per_m_K": {"a": 2.9, "b": 2.9, "c": 2.7}, "frequency_below_which_heat_is_carried_in_100_nm_grains_cm-1": {"50%": 53, "90%": 89}, "percent_of_heat_by_the_lowest_three_branches_in_100_nm_grains": 32, "lattice_thermal_diffusivity_mm2_per_s": 3.8, "isochoric_heat_capacity_MJ_per_m3_K": 1.0, "heat_carriers": {"median_free_path_nm": 23, "median_speed_km_per_s": 1.5, "median_lifetime_ps": 14, "percent_of_heat_capacity_that_carries_half_the_heat": 6.1}, "frequency_below_which_heat_is_carried_cm-1": {"50%": 48, "90%": 86}, "percent_of_heat_by_frequency_cm-1": {"0 to 20": 15, "20 to 30": 10, "30 to 40": 12, "40 to 50": 17, "50 to 60": 14, "60 to 70": 9, "70 to 80": 8, "80 to 90": 8, "90 to 100": 4, "over 100": 3}, "percent_of_heat_by_branch": {"1": 16, "2": 13, "3": 13, "4": 8, "5": 7, "6": 7, "7 to 30": 37}, "modes_that_carry_the_most_heat": [{"branch": 3, "at": "q = (0, 0, 1)", "equivalent_wavevectors": 2, "frequency_cm-1": 18, "speed_km_per_s": 3.2, "lifetime_ps": 140, "percent_of_heat": 2.2}, {"branch": 1, "at": "q = (0, 1/17, 1)", "equivalent_wavevectors": 6, "frequency_cm-1": 12, "speed_km_per_s": 1.6, "lifetime_ps": 230, "percent_of_heat": 2.0}, {"branch": 1, "at": "q = (1/17, 1/17, 0)", "equivalent_wavevectors": 6, "frequency_cm-1": 13, "speed_km_per_s": 1.6, "lifetime_ps": 300, "percent_of_heat": 1.8}, {"branch": 3, "at": "q = (1/17, 0, 0)", "equivalent_wavevectors": 6, "frequency_cm-1": 16, "speed_km_per_s": 3.7, "lifetime_ps": 31, "percent_of_heat": 1.3}, {"branch": 2, "at": "q = (1/17, 0, 1)", "equivalent_wavevectors": 6, "frequency_cm-1": 13, "speed_km_per_s": 2.0, "lifetime_ps": 96, "percent_of_heat": 1.3}, {"branch": 3, "at": "q = (1/17, 1/17, 1)", "equivalent_wavevectors": 12, "frequency_cm-1": 21, "speed_km_per_s": 1.5, "lifetime_ps": 120, "percent_of_heat": 1.2}, {"branch": 2, "at": "q = (1/17, 0, 0)", "equivalent_wavevectors": 6, "frequency_cm-1": 10, "speed_km_per_s": 2.5, "lifetime_ps": 49, "percent_of_heat": 1.0}, {"branch": 2, "at": "q = (2/17, 0, 1)", "equivalent_wavevectors": 6, "frequency_cm-1": 17, "speed_km_per_s": 1.5, "lifetime_ps": 170, "percent_of_heat": 0.9}], "heat_capacity_weighted_anharmonic_linewidth_percent_of_frequency": 1.2, "cubic_forces_at_classical_thermal_displacements_percent_of_harmonic": 21, "four_phonon_percent_of_heat_carrying_phonons_scattering": 12, "tunnelling_percent_of_conductivity": 5}, "structure": {"cell": {"a": 4.863, "c": 59.753}, "sites": [["Ba", "6c", 0, 0, 0.2012], ["Ba", "6c", 0, 0, 0.3963], ["Ca", "3a", 0, 0, 0], ["Te", "3b", 0, 0, 0.5], ["Te", "6c", 0, 0, 0.0975], ["Te", "6c", 0, 0, 0.3051]], "relaxed_in": "r²SCAN+rVV10", "starting_structure": "a calculated one from the Alexandria database"}, "ground_state": {"method": "r²SCAN+rVV10", "program": "dft", "energy_above_hull_meV_per_atom": 18, "magnetic_order": "none"}, "notes_on_the_results": {"notes": ["The conductivity would be 17% higher without four-phonon scattering, and 3% lower in the relaxation-time approximation.", "Our own correction for the longest sound waves, which phono3py's mesh samples poorly, gives 5% of the conductivity.", "The grains' walls are taken to scatter every phonon. The conductivity in grains includes 0.18 W/(m K) of tunnelling, which was calculated again with the walls' scattering added to the modes' widths. The values by axis within one grain include tunnelling.", "Tunnelling isn't calculated again for the mean values without four-phonon scattering and with one isotope of each element, but is held at 0.17 W/(m K).", "By the fitted force constants, the lowest optical mode at Γ is 37 cm⁻¹, moving the atoms mostly perpendicular to c, with 55% of its kinetic energy on Ba (40% on Ba2 and 15% on Ba1) and 45% on Te (32% on Te2 and 13% on Te3); and the lowest mode of the waves that double the cell, at q = (0, 0, 3/2), is 19 cm⁻¹, moving the atoms mostly perpendicular to c, with 53% of its kinetic energy on Ba (38% on Ba1 and 15% on Ba2) and 47% on Te (25% on Te2 and 19% on Te1). Under 40 cm⁻¹ the fit can be off by tens of cm⁻¹, and can hide a weak instability. A mode can be low because its atoms are heavy, so these shares needn't show which atom is held most loosely.", "A separate calculation of its harmonic spectrum, by frozen waves, found no imaginary mode at its own wavevectors."]}, "run_times": {"this_property": ["Drawing of randomly displaced supercells: 1 s on 4 vCPUs (Intel Xeon).", "r²SCAN+rVV10 single point, 90 runs: from 10 s (40 atoms, 4 k-points) to 39 s (50 atoms, 12 k-points) on 16 vCPUs, summing to 23 min.", "r²SCAN+rVV10 single point, 10 runs (30 atoms, 4 k-points): 18 to 22 s each on 4 vCPUs (AMD EPYC), summing to 3.3 min.", "r²SCAN DFPT permittivity and Born charges with their ground state (10 atoms, 49 k-points, further k-points of its own for the field's response): 45 s on 16 vCPUs (AMD EPYC).", "phono3py and FourPhonon, phonon Boltzmann transport with three-phonon scattering and randomly sampled four-phonon processes, after a fit of force constants to given forces (10 atoms, 867 three-phonon q-points): 3.0 min on 16 vCPUs (AMD EPYC).", "Together these used 7.3 vCPU-hours."]}}